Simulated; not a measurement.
{"formula": "Y2TiPt4Al3", "space_group": "P-4m2", "property": "plasma frequency and Fermi velocity", "method": {"name": "r²SCAN", "program": "The DFT code and BoltzTraP2 26.3.1", "known_error": "In our tests on 28 metals, its plasma frequencies missed the measured ones by 13% in the median and were mostly too high, most of all in the magnets Fe and FeSn, at 1.7 and 2.6 times the measured."}, "notes": ["BoltzTraP2 interpolated the bands from 952 irreducible k-points. The sums over the Fermi surface are at 300 K, without spin–orbit coupling. The plasma frequency is Drude's, unscreened. All electrons are taken to have one mean free path λ, which isn't calculated. Correlations that make electrons heavier are left out.", "These are the figures of the magnetic order that is given, and can change much with that order.", "The remaining notes are on the crystal's structure and ground state.", "r²SCAN can give a metal moments that are too large, or that the real one lacks, and can choose the wrong order."], "values": {"plasma_frequency_eV": 2.77, "rms_fermi_velocity_1e5_m_per_s": 3.03, "resistivity_times_mean_free_path_1e-16_ohm_m2": 21.3, "lowest_plasma_frequency_eV": 0.64, "highest_plasma_frequency_eV": 3.36, "resistivity_times_mean_free_path_along_best_axis_1e-16_ohm_m2": 14.5, "resistivity_times_mean_free_path_along_worst_axis_1e-16_ohm_m2": 377}, "structure": {"cell": {"a": 4.162, "c": 10.674}, "sites": [["Y", "2g", 0, 0.5, 0.2541], ["Ti", "1a", 0, 0, 0], ["Pt", "1c", 0.5, 0.5, 0.5], ["Pt", "1d", 0, 0, 0.5], ["Pt", "2g", 0, 0.5, 0.8594], ["Al", "1b", 0.5, 0.5, 0], ["Al", "2g", 0, 0.5, 0.6296]], "relaxed_in": "r²SCAN", "starting_structure": "a calculated one from the Alexandria database"}, "ground_state": {"method": "r²SCAN", "program": "dft", "energy_above_hull_meV_per_atom": 40, "magnetic_order": "antiferromagnetic"}, "notes_on_the_results": {"notes": ["The plasma frequency is 3.36 eV in the ab plane and 0.64 along c, with a root mean square of 2.77. On their own k-mesh, these sums have 0.59 states per eV and atom at the Fermi level.", "The resistivity times λ is 14.5 × 10⁻¹⁶ Ω m² in the ab plane and 377 along c, with a harmonic mean of 21.3."]}, "run_times": {"this_property": ["r²SCAN single point with band energies, 12 runs (20 atoms, 288 k-points, spin-polarised): from 30 s (bands at 40 k-points) to 10 min (bands at 320 k-points) on 16 vCPUs, summing to 43 min.", "BoltzTraP2, band interpolation and Boltzmann transport, 5 runs (20 atoms, 36 bands): from 6 s (40 irreducible k-points) to 13 s (952 irreducible k-points) on 4 vCPUs (AMD EPYC), summing to 41 s.", "Together these used 12 vCPU-hours."]}}